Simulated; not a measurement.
{"formula": "Sn2GeTe3", "space_group": "Immm", "property": "plasma frequency and Fermi velocity", "method": {"name": "r²SCAN+rVV10", "program": "The DFT code and BoltzTraP2 26.3.1", "known_error": "In our tests on 28 metals, its plasma frequencies missed the measured ones by 13% in the median and were mostly too high, most of all in the magnets Fe and FeSn, at 1.7 and 2.6 times the measured."}, "caution": "Some of these results are doubtful; see the notes after them.", "structure": {"cell": {"a": 4.378, "b": 6.218, "c": 13.176}, "sites": [["Sn", "4i", 0, 0, 0.3311], ["Ge", "2a", 0, 0, 0], ["Te", "2d", 0.5, 0, 0.5], ["Te", "4j", 0.5, 0, 0.1566]], "relaxed_in": "r²SCAN+rVV10", "starting_structure": "a calculated one from the Alexandria database"}, "values": {"plasma_frequency_eV": null, "rms_fermi_velocity_1e5_m_per_s": null, "resistivity_times_mean_free_path_1e-16_ohm_m2": null}, "ground_state": {"method": "r²SCAN+rVV10", "program": "dft", "energy_above_hull_meV_per_atom": 29, "magnetic_order": "none"}, "notes_on_the_results": {"notes": ["The sums over the Fermi surface are at 300 K, without spin–orbit coupling. The plasma frequency is Drude's, unscreened. All electrons are taken to have one mean free path λ, which isn't calculated. Correlations that make electrons heavier are left out. The figures below failed a check, so they are only a guide, and aren't given as values.", "The plasma frequency is 0.32 eV along b, 0.26 along a and 0.24 along c, with a root mean square of 0.27. The root-mean-square velocity is 5.11 × 10⁵ m/s. On their own k-mesh, these sums have 0.003 states per eV and atom at the Fermi level.", "The resistivity times λ is 2600 × 10⁻¹⁶ Ω m² along b, 4500 along a and 6300 along c, with a harmonic mean of 3900. A product of over 999 isn't given as a value, since it is only rough, and the k-mesh's noise can make it far too low.", "With under 0.02 states per eV and atom at the Fermi level the sums are unsure, since the k-meshes may miss or misjudge such small pockets of carriers. The valence and conduction bands overlap by next to nothing, if at all, so the number of carriers depends strongly on the temperature.", "These figures aren't quite converged: between the two densest k-meshes that were used, the lowest, the middle and the highest plasma frequency differ by 0.02, 0.01 and 0.01 eV, and their root mean square by 5%.", "These figures fail our check of the slopes at some points, where the interpolated ones are about 9% too shallow.", "The remaining notes are on the crystal's structure and ground state.", "Another structure of this formula, one from the Materials Project in space group P-3m1, lies 8 meV per atom below the crystal.", "The ground state's bands, in r²SCAN+rVV10, touch or overlap only slightly, and that functional can close a real gap."]}, "run_times": {"this_property": ["r²SCAN+rVV10 single point with band energies (6 atoms, 135 k-points, bands at 77 k-points): 13 s on 4 vCPUs (AMD EPYC).", "r²SCAN+rVV10 single point with band energies, 14 runs (6 atoms, 135 k-points): from 7 s (bands at 192 k-points) to 47 s (bands at 2,694 k-points) on 16 vCPUs, summing to 5.1 min.", "BoltzTraP2, band interpolation and Boltzmann transport, 4 runs (6 atoms, 4 bands): from 3 s (77 irreducible k-points) to 11 s (1,331 irreducible k-points) on 4 vCPUs (Intel Xeon), summing to 24 s.", "BoltzTraP2, band interpolation and Boltzmann transport, 2 runs (6 atoms, 4 bands): 49 s (4,063 irreducible k-points) and 7.0 min (10,774 irreducible k-points) on 32 vCPUs (AMD EPYC).", "Together these used 5.6 vCPU-hours."]}}